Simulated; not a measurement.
{"material": "amorphous Si₀.₈Ga₀.₂O₁.₉ on GaAs", "family": "amorphous insulators on silicon, germanium and other cubic channels", "design": {"channel": "GaAs", "host": "Si", "guest": "Ga", "share": 0.2, "nitrogen": 0}, "what": "one periodic stack of amorphous Si₀.₈Ga₀.₂O₁.₉ and GaAs(001), with two interfaces", "formula": "Ga58As40O107Si40", "method": "A stack is periodic, with two abrupt interfaces on GaAs(001), and has no native oxide, interlayer, hydrogen or fixed charge. Both of the channel's faces end in Ga. The insulator has just enough extra anions to take the electrons of the faces' cut bonds. The insulator was melted and quenched between the faces by the learned potential PET-MAD, with every mass set to 25 u, under restraints that keep the channel whole, its back bonds free of anions, the anions apart and the film unpolarised. Then r²SCAN relaxed it for up to about eight steps at one k-point, with the channel's inner planes held, and lined up the two sides by the potentials at their atoms. The insulator's edges are medians over 6 cells of the glass alone, which PET-MAD quenched and r²SCAN relaxed. They are from PBE0 with 1/ε∞ of exact exchange, in one snapshot of PET-MAD's zero-point and 300 K vibrations. The channel's edges are HSE06's at r²SCAN's lattice, with the valence edge raised as spin–orbit coupling raises r²SCAN's. The code is our DFT code, but for the channel's lattice and spin–orbit shift and the glass's ε∞, which are VASP's.", "check_against_measurements": {"summary": "This method failed its check, against internal photoemission from one group on 12 channels and photoemission from seven groups on silicon. Between channels, a change in the insulator's conduction edge over the channel's valence edge was 0.68 eV off (root mean square), where 0.5 was allowed and predicting no change gives 0.70. A change of insulator was 0.69 eV off for electrons, against 0.64, and 0.87 for holes, against 0.92. Without silica, both were about twice as far off as predicting no change. Against internal photoemission, the conduction edges of insulators other than silica lay 0.5 eV too low on silicon, on average, and 0.5 eV too high on germanium. Barriers for holes were 0.7 eV too high on average, and Al₂O₃'s and HfO₂'s on silicon 0.9 to 2.3 eV too high. Nine of the alloy channels weren't compared, SiGe among them. The channel's gap, which the barrier for electrons subtracts, is unchecked, as are the density, the permittivity and the bonds.", "properties": {}}, "caveats": ["The potential feels no long-range field, and it sets where the ions near the interface end up, and so the interface's dipole. Melting eight pairs again in r²SCAN moved their mean barriers by up to 0.7 eV, and the standard errors leave that out.", "A stack has a gap if r²SCAN gives it over 0.3 eV at its one k-point. The others are averaged in, and the mean is unsound if they are the majority.", "By our own rule, a cell is partly crystallised if its cations' strongest Bragg peak is over half a perfect crystal's. Glassy ones have 0.15 to 0.4 of it, and some lie between.", "The hybrid's gaps of these glasses can miss those of real films by about 2 eV either way. Silica's is 9.9 eV against a measured 8.9 (Afanas'ev and Stesmans, 2000)."], "this_stack": {"electron_barrier_ev": 2.709, "hole_barrier_ev": 4.277, "r2scan_gap_at_one_k_point_ev": 1.686}, "mean_of_all_stacks": {"electron_barrier_ev": 2.78, "hole_barrier_ev": 4.208, "percent_with_a_gap": 90.0}, "partly_crystallised": false, "strongest_bragg_peak_of_the_cations": 0.221, "mean_atom_of_the_channel_faces": {"bonds_to_insulator_anions": 1.938, "bonds_to_insulator_cations": 0.062, "bonds_along_the_face": 0.0, "share_with_under_four_bonds": 0.125}, "largest_force_left_ev_angstrom": 0.137, "quench_ps": 13.8, "structure_from_learned_potential": {"lattice_angstrom": [[11.336, 0.0, 0.0], [0.0, 11.336, 0.0], [0.0, 0.0, 33.565]], "sites_fractional": [["Ga", 0.0161, 0.0064, 0.4165], ["Ga", 0.2801, 0.298, 0.422], ["Ga", 0.9935, 0.4889, 0.4213], ["Ga", 0.2817, 0.7634, 0.4242], ["Ga", 0.4878, 0.986, 0.4241], ["Ga", 0.7788, 0.2641, 0.4206], ["Ga", 0.4934, 0.4884, 0.4241], ["Ga", 0.7934, 0.7878, 0.4239], ["As", 0.1329, 0.3862, 0.378], ["As", 0.3776, 0.1323, 0.3836], ["As", 0.1384, 0.87, 0.3803], ["As", 0.389, 0.6295, 0.3801], ["As", 0.6342, 0.3781, 0.3817], ["As", 0.8942, 0.138, 0.3769], ["As", 0.634, 0.8807, 0.3837], ["As", 0.8777, 0.6302, 0.3822], ["Ga", 0.012, 0.2601, 0.3353], ["Ga", 0.2556, 0.0047, 0.339], ["Ga", 0.0053, 0.7519, 0.3383], ["Ga", 0.258, 0.5122, 0.3374], ["Ga", 0.506, 0.2518, 0.3397], ["Ga", 0.7567, 0.0084, 0.339], ["Ga", 0.5087, 0.7542, 0.3384], ["Ga", 0.7503, 0.5047, 0.3387], ["As", 0.125, 0.125, 0.2955], ["As", 0.375, 0.375, 0.2955], ["As", 0.125, 0.625, 0.2955], ["As", 0.375, 0.875, 0.2955], ["As", 0.625, 0.125, 0.2955], ["As", 0.875, 0.375, 0.2955], ["As", 0.625, 0.625, 0.2955], ["As", 0.875, 0.875, 0.2955], ["Ga", 0.0, 0.0, 0.2533], ["Ga", 0.25, 0.25, 0.2533], ["Ga", 0.0, 0.5, 0.2533], ["Ga", 0.25, 0.75, 0.2533], ["Ga", 0.5, 0.0, 0.2533], ["Ga", 0.75, 0.25, 0.2533], ["Ga", 0.5, 0.5, 0.2533], ["Ga", 0.75, 0.75, 0.2533], ["As", 0.125, 0.375, 0.2111], ["As", 0.375, 0.125, 0.2111], ["As", 0.125, 0.875, 0.2111], ["As", 0.375, 0.625, 0.2111], ["As", 0.625, 0.375, 0.2111], ["As", 0.875, 0.125, 0.2111], ["As", 0.625, 0.875, 0.2111], ["As", 0.875, 0.625, 0.2111], ["Ga", 0.0, 0.25, 0.1689], ["Ga", 0.25, 0.0, 0.1689], ["Ga", 0.0, 0.75, 0.1689], ["Ga", 0.25, 0.5, 0.1689], ["Ga", 0.5, 0.25, 0.1689], ["Ga", 0.75, 0.0, 0.1689], ["Ga", 0.5, 0.75, 0.1689], ["Ga", 0.75, 0.5, 0.1689], ["As", 0.125, 0.125, 0.1267], ["As", 0.375, 0.375, 0.1267], ["As", 0.125, 0.625, 0.1267], ["As", 0.375, 0.875, 0.1267], ["As", 0.625, 0.125, 0.1267], ["As", 0.875, 0.375, 0.1267], ["As", 0.625, 0.625, 0.1267], ["As", 0.875, 0.875, 0.1267], ["Ga", 0.9996, 0.001, 0.0854], ["Ga", 0.243, 0.257, 0.0865], ["Ga", 0.9994, 0.4998, 0.0845], ["Ga", 0.2503, 0.7495, 0.0845], ["Ga", 0.4981, 0.0022, 0.0865], ["Ga", 0.7519, 0.2457, 0.0857], ["Ga", 0.489, 0.5106, 0.0823], ["Ga", 0.7463, 0.7526, 0.0843], ["As", 0.1354, 0.3871, 0.0419], ["As", 0.3593, 0.1206, 0.0469], ["As", 0.125, 0.8762, 0.0415], ["As", 0.379, 0.6499, 0.0393], ["As", 0.6157, 0.3681, 0.0429], ["As", 0.8684, 0.1137, 0.0454], ["As", 0.6339, 0.8944, 0.0444], ["As", 0.8644, 0.6188, 0.0406], ["Ga", 0.9918, 0.2569, 0.0146], ["Ga", 0.2597, 0.9899, 0.9987], ["Ga", 0.023, 0.72, 0.0067], ["Ga", 0.2392, 0.541, 0.9985], ["Ga", 0.4981, 0.2236, 0.007], ["Ga", 0.7361, 0.0033, 0.9889], ["Ga", 0.513, 0.8054, 0.9945], ["Ga", 0.763, 0.4629, 0.002], ["Si", 0.9487, 0.8969, 0.6944], ["O", 0.8752, 0.6892, 0.636], ["O", 0.2139, 0.4862, 0.5133], ["Si", 0.561, 0.5809, 0.5094], ["O", 0.3981, 0.3773, 0.4448], ["O", 0.803, 0.74, 0.854], ["O", 0.3246, 0.307, 0.5546], ["Si", 0.1591, 0.6013, 0.492], ["O", 0.6046, 0.5928, 0.7106], ["O", 0.7452, 0.1499, 0.9644], ["O", 0.5823, 0.4612, 0.6472], ["Si", 0.7839, 0.0183, 0.5751], ["O", 0.7641, 0.1499, 0.6969], ["O", 0.2554, 0.9025, 0.6267], ["O", 0.7849, 0.7138, 0.7542], ["Si", 0.4279, 0.054, 0.8519], ["O", 0.9411, 0.0169, 0.7224], ["Si", 0.6047, 0.5863, 0.9382], ["Si", 0.9972, 0.4016, 0.728], ["O", 0.4161, 0.6954, 0.5971], ["Si", 0.8955, 0.9127, 0.9239], ["Si", 0.6515, 0.2115, 0.7165], ["O", 0.2284, 0.5512, 0.8152], ["Si", 0.3738, 0.3305, 0.7388], ["Si", 0.7997, 0.6669, 0.5152], ["O", 0.2995, 0.4476, 0.9603], ["O", 0.4093, 0.7946, 0.6769], ["O", 0.6209, 0.3333, 0.8163], ["O", 0.3991, 0.712, 0.8377], ["O", 0.9792, 0.6848, 0.7869], ["O", 0.4306, 0.0495, 0.5572], ["O", 0.5368, 0.1255, 0.8319], ["O", 0.4563, 0.016, 0.8982], ["Si", 0.9208, 0.6631, 0.7427], ["O", 0.8112, 0.4423, 0.65], ["O", 0.2227, 0.4224, 0.6293], ["O", 0.5424, 0.8518, 0.5588], ["O", 0.5401, 0.7854, 0.779], ["Si", 0.0229, 0.777, 0.5479], ["O", 0.3002, 0.5624, 0.8881], ["O", 0.5593, 0.6637, 0.9752], ["Si", 0.6967, 0.436, 0.619], ["Si", 0.7888, 0.8045, 0.6334], ["O", 0.7835, 0.9409, 0.8941], ["O", 0.9862, 0.1857, 0.9574], ["O", 0.0894, 0.0483, 0.463], ["O", 0.1351, 0.1985, 0.8963], ["Si", 0.8474, 0.2369, 0.9508], ["Si", 0.1846, 0.4255, 0.7964], ["O", 0.7587, 0.3337, 0.5146], ["O", 0.0481, 0.2849, 0.6107], ["O", 0.605, 0.939, 0.9577], ["Si", 0.4286, 0.7577, 0.554], ["O", 0.6468, 0.5593, 0.7981], ["Si", 0.3444, 0.581, 0.8422], ["O", 0.0006, 0.8992, 0.5243], ["O", 0.4436, 0.2592, 0.7734], ["O", 0.6622, 0.3296, 0.5884], ["Si", 0.8733, 0.5521, 0.6231], ["O", 0.4816, 0.945, 0.6269], ["O", 0.0566, 0.9088, 0.6639], ["Si", 0.6391, 0.3403, 0.5404], ["Si", 0.5934, 0.4682, 0.829], ["O", 0.7746, 0.0156, 0.5244], ["O", 0.8948, 0.7061, 0.5485], ["O", 0.3523, 0.0242, 0.6858], ["Si", 0.5256, 0.9762, 0.5823], ["O", 0.3057, 0.0975, 0.495], ["Si", 0.7328, 0.8751, 0.8547], ["Ga", 0.1367, 0.3505, 0.5186], ["Ga", 0.8781, 0.9211, 0.4926], ["O", 0.8657, 0.9255, 0.9705], ["O", 0.2762, 0.4037, 0.7611], ["O", 0.7641, 0.5351, 0.5903], ["O", 0.7941, 0.9197, 0.814], ["O", 0.1872, 0.3282, 0.8324], ["O", 0.6629, 0.355, 0.7137], ["O", 0.0676, 0.8151, 0.5918], ["O", 0.1177, 0.6281, 0.9794], ["O", 0.3939, 0.9239, 0.9718], ["O", 0.7023, 0.4823, 0.9514], ["Si", 0.3977, 0.1583, 0.6795], ["O", 0.4464, 0.6555, 0.5212], ["Si", 0.2436, 0.2529, 0.869], ["O", 0.9364, 0.269, 0.73], ["O", 0.0614, 0.4185, 0.7715], ["O", 0.6483, 0.05, 0.5859], ["O", 0.1858, 0.0703, 0.9598], ["O", 0.3262, 0.8419, 0.5358], ["O", 0.6583, 0.7552, 0.6357], ["Si", 0.562, 0.2196, 0.7965], ["O", 0.9735, 0.7709, 0.7162], ["O", 0.9212, 0.7711, 0.9187], ["O", 0.3684, 0.8887, 0.4463], ["Ga", 0.7815, 0.434, 0.8995], ["O", 0.4502, 0.4864, 0.8334], ["O", 0.8689, 0.3434, 0.9853], ["O", 0.8335, 0.2881, 0.9071], ["O", 0.5946, 0.8469, 0.8537], ["O", 0.7261, 0.1493, 0.4525], ["O", 0.3152, 0.236, 0.7088], ["O", 0.18, 0.2673, 0.4648], ["O", 0.0903, 0.0516, 0.6043], ["O", 0.0088, 0.5123, 0.6182], ["O", 0.4929, 0.5088, 0.9232], ["Si", 0.3569, 0.4624, 0.9169], ["O", 0.981, 0.3885, 0.5237], ["O", 0.6661, 0.6581, 0.5298], ["Si", 0.1161, 0.9185, 0.6205], ["Si", 0.8701, 0.4092, 0.4967], ["Si", 0.367, 0.9154, 0.6557], ["Ga", 0.5056, 0.7378, 0.6386], ["Si", 0.4875, 0.0129, 0.9447], ["O", 0.5346, 0.1698, 0.6929], ["O", 0.4062, 0.9364, 0.8256], ["Si", 0.0847, 0.1091, 0.9296], ["O", 0.5662, 0.2219, 0.524], ["O", 0.8287, 0.5447, 0.4938], ["O", 0.7985, 0.7734, 0.4812], ["O", 0.4479, 0.4223, 0.7119], ["O", 0.8874, 0.9238, 0.4383], ["Si", 0.8304, 0.677, 0.8978], ["O", 0.3133, 0.1384, 0.8524], ["Si", 0.9939, 0.1522, 0.6147], ["O", 0.1182, 0.1902, 0.5301], ["O", 0.8744, 0.1207, 0.589], ["O", 0.049, 0.5659, 0.4635], ["O", 0.9236, 0.5292, 0.7259], ["Ga", 0.401, 0.1871, 0.5323], ["O", 0.4895, 0.1476, 0.9607], ["O", 0.5589, 0.4534, 0.5323], ["O", 0.649, 0.1678, 0.7626], ["O", 0.696, 0.6782, 0.9157], ["O", 0.9651, 0.1492, 0.6615], ["Ga", 0.6511, 0.1032, 0.4953], ["O", 0.8233, 0.8868, 0.6712], ["O", 0.3856, 0.2007, 0.6338], ["Ga", 0.3097, 0.3117, 0.6072], ["O", 0.8132, 0.8906, 0.5943], ["Ga", 0.3786, 0.946, 0.4996], ["O", 0.5769, 0.566, 0.4624], ["Si", 0.9044, 0.1487, 0.7045], ["Si", 0.4855, 0.8166, 0.8217], ["Si", 0.5779, 0.4604, 0.6968], ["O", 0.0071, 0.9982, 0.9125], ["Ga", 0.6256, 0.6635, 0.7584], ["O", 0.5281, 0.0081, 0.4792], ["Ga", 0.8596, 0.7798, 0.8008], ["O", 0.3345, 0.3336, 0.8954], ["Si", 0.0839, 0.4032, 0.6371], ["O", 0.1132, 0.689, 0.5273], ["O", 0.2537, 0.6725, 0.4661], ["Si", 0.1648, 0.1404, 0.4881], ["O", 0.8902, 0.5505, 0.8973], ["O", 0.8866, 0.3717, 0.4485], ["O", 0.6589, 0.4811, 0.8713], ["O", 0.0666, 0.3979, 0.6855]]}, "structure_after_r2scan": {"lattice_angstrom": [[11.336, 0.0, 0.0], [0.0, 11.336, 0.0], [0.0, 0.0, 33.565]], "sites_fractional": [["Ga", 0.012, 0.9948, 0.4167], ["Ga", 0.2791, 0.2831, 0.4208], ["Ga", 0.9898, 0.479, 0.4214], ["Ga", 0.2771, 0.7523, 0.4244], ["Ga", 0.4833, 0.9704, 0.4257], ["Ga", 0.773, 0.2495, 0.4197], ["Ga", 0.4882, 0.4821, 0.4237], ["Ga", 0.7899, 0.7753, 0.4234], ["As", 0.1318, 0.3791, 0.3786], ["As", 0.3786, 0.1207, 0.3839], ["As", 0.1364, 0.8626, 0.3802], ["As", 0.3863, 0.6236, 0.3796], ["As", 0.6324, 0.3726, 0.3822], ["As", 0.8932, 0.1288, 0.3768], ["As", 0.6317, 0.8728, 0.3838], ["As", 0.8768, 0.6216, 0.3816], ["Ga", 0.0088, 0.2564, 0.3358], ["Ga", 0.2526, 0.0004, 0.3391], ["Ga", 0.0021, 0.7479, 0.3382], ["Ga", 0.2545, 0.5078, 0.3376], ["Ga", 0.5034, 0.2479, 0.3401], ["Ga", 0.7532, 0.0034, 0.3393], ["Ga", 0.5059, 0.751, 0.3384], ["Ga", 0.7473, 0.4997, 0.3386], ["As", 0.125, 0.125, 0.2955], ["As", 0.375, 0.375, 0.2955], ["As", 0.125, 0.625, 0.2955], ["As", 0.375, 0.875, 0.2955], ["As", 0.625, 0.125, 0.2955], ["As", 0.875, 0.375, 0.2955], ["As", 0.625, 0.625, 0.2955], ["As", 0.875, 0.875, 0.2955], ["Ga", 0.0, 0.0, 0.2533], ["Ga", 0.25, 0.25, 0.2533], ["Ga", 0.0, 0.5, 0.2533], ["Ga", 0.25, 0.75, 0.2533], ["Ga", 0.5, 0.0, 0.2533], ["Ga", 0.75, 0.25, 0.2533], ["Ga", 0.5, 0.5, 0.2533], ["Ga", 0.75, 0.75, 0.2533], ["As", 0.125, 0.375, 0.2111], ["As", 0.375, 0.125, 0.2111], ["As", 0.125, 0.875, 0.2111], ["As", 0.375, 0.625, 0.2111], ["As", 0.625, 0.375, 0.2111], ["As", 0.875, 0.125, 0.2111], ["As", 0.625, 0.875, 0.2111], ["As", 0.875, 0.625, 0.2111], ["Ga", 0.0, 0.25, 0.1689], ["Ga", 0.25, 0.0, 0.1689], ["Ga", 0.0, 0.75, 0.1689], ["Ga", 0.25, 0.5, 0.1689], ["Ga", 0.5, 0.25, 0.1689], ["Ga", 0.75, 0.0, 0.1689], ["Ga", 0.5, 0.75, 0.1689], ["Ga", 0.75, 0.5, 0.1689], ["As", 0.125, 0.125, 0.1267], ["As", 0.375, 0.375, 0.1267], ["As", 0.125, 0.625, 0.1267], ["As", 0.375, 0.875, 0.1267], ["As", 0.625, 0.125, 0.1267], ["As", 0.875, 0.375, 0.1267], ["As", 0.625, 0.625, 0.1267], ["As", 0.875, 0.875, 0.1267], ["Ga", 0.9974, 0.003, 0.0848], ["Ga", 0.2436, 0.2557, 0.0855], ["Ga", 0.9972, 0.4998, 0.0836], ["Ga", 0.2476, 0.7521, 0.0851], ["Ga", 0.4994, 0.0006, 0.085], ["Ga", 0.7518, 0.2446, 0.0842], ["Ga", 0.4931, 0.5062, 0.0823], ["Ga", 0.7446, 0.7544, 0.0827], ["As", 0.13, 0.3826, 0.04], ["As", 0.3571, 0.1174, 0.0451], ["As", 0.1229, 0.8758, 0.0411], ["As", 0.3693, 0.6394, 0.0405], ["As", 0.613, 0.3642, 0.0399], ["As", 0.8637, 0.1092, 0.0426], ["As", 0.6282, 0.891, 0.0397], ["As", 0.8607, 0.6164, 0.0384], ["Ga", 0.9834, 0.2551, 0.0113], ["Ga", 0.2547, 0.9878, 0.9965], ["Ga", 0.0264, 0.7141, 0.0074], ["Ga", 0.2339, 0.5309, 0.9968], ["Ga", 0.4929, 0.219, 0.0028], ["Ga", 0.7235, 0.0023, 0.9821], ["Ga", 0.4853, 0.7854, 0.9992], ["Ga", 0.7571, 0.4621, 0.9982], ["Si", 0.9399, 0.8739, 0.6938], ["O", 0.8656, 0.6632, 0.6346], ["O", 0.214, 0.4634, 0.5087], ["Si", 0.5577, 0.5657, 0.51], ["O", 0.3965, 0.3656, 0.4423], ["O", 0.7824, 0.7312, 0.8496], ["O", 0.3299, 0.2859, 0.5542], ["Si", 0.1571, 0.5837, 0.4917], ["O", 0.5697, 0.5853, 0.6989], ["O", 0.7335, 0.1577, 0.964], ["O", 0.5694, 0.4375, 0.6416], ["Si", 0.7825, 0.9925, 0.5737], ["O", 0.7529, 0.1357, 0.6957], ["O", 0.2554, 0.8723, 0.6292], ["O", 0.7596, 0.6823, 0.7501], ["Si", 0.4136, 0.0397, 0.8491], ["O", 0.927, 0.9937, 0.7217], ["Si", 0.5928, 0.5851, 0.9358], ["Si", 0.9867, 0.379, 0.7258], ["O", 0.4188, 0.6735, 0.6047], ["Si", 0.8838, 0.9126, 0.9167], ["Si", 0.6421, 0.2013, 0.7154], ["O", 0.2134, 0.5426, 0.8123], ["Si", 0.3619, 0.3149, 0.7369], ["Si", 0.7988, 0.6453, 0.5145], ["O", 0.3069, 0.4452, 0.9589], ["O", 0.4146, 0.7807, 0.6812], ["O", 0.5976, 0.3139, 0.822], ["O", 0.3826, 0.7026, 0.8351], ["O", 0.9513, 0.6551, 0.785], ["O", 0.4329, 0.0228, 0.5561], ["O", 0.5271, 0.1003, 0.8275], ["O", 0.4354, 0.0026, 0.8955], ["Si", 0.8983, 0.6351, 0.7402], ["O", 0.7996, 0.4174, 0.6475], ["O", 0.214, 0.4018, 0.6268], ["O", 0.5419, 0.8267, 0.5628], ["O", 0.5217, 0.7671, 0.7757], ["Si", 0.0237, 0.7513, 0.5491], ["O", 0.2852, 0.5541, 0.8862], ["O", 0.5412, 0.6586, 0.9721], ["Si", 0.6884, 0.4112, 0.6154], ["Si", 0.7821, 0.7814, 0.6314], ["O", 0.7743, 0.9399, 0.8854], ["O", 0.9734, 0.1828, 0.9523], ["O", 0.0856, 0.0283, 0.464], ["O", 0.1312, 0.1916, 0.8943], ["Si", 0.8363, 0.2397, 0.9473], ["Si", 0.1749, 0.4148, 0.7939], ["O", 0.7608, 0.3038, 0.5125], ["O", 0.0446, 0.2569, 0.6103], ["O", 0.6026, 0.9447, 0.9498], ["Si", 0.4285, 0.7319, 0.5609], ["O", 0.5986, 0.5111, 0.7797], ["Si", 0.3279, 0.5723, 0.8402], ["O", 0.0033, 0.8725, 0.5246], ["O", 0.4366, 0.2485, 0.7711], ["O", 0.6577, 0.304, 0.5852], ["Si", 0.8641, 0.5269, 0.6211], ["O", 0.4771, 0.9396, 0.6288], ["O", 0.0552, 0.8817, 0.6663], ["Si", 0.6387, 0.3153, 0.537], ["Si", 0.5735, 0.4548, 0.8227], ["O", 0.7756, 0.9932, 0.523], ["O", 0.8965, 0.6785, 0.5477], ["O", 0.3438, 0.0046, 0.6866], ["Si", 0.5253, 0.9534, 0.5844], ["O", 0.3065, 0.0723, 0.4954], ["Si", 0.7169, 0.8686, 0.8484], ["Ga", 0.1359, 0.3295, 0.516], ["Ga", 0.8829, 0.8979, 0.4925], ["O", 0.8544, 0.9308, 0.9628], ["O", 0.2691, 0.3946, 0.7591], ["O", 0.7564, 0.5113, 0.5876], ["O", 0.773, 0.9016, 0.8054], ["O", 0.179, 0.3198, 0.8303], ["O", 0.6504, 0.3453, 0.7094], ["O", 0.0643, 0.7899, 0.5936], ["O", 0.1198, 0.6271, 0.9778], ["O", 0.3886, 0.9156, 0.9707], ["O", 0.6898, 0.4793, 0.9476], ["Si", 0.3867, 0.1384, 0.68], ["O", 0.4437, 0.6257, 0.5291], ["Si", 0.2375, 0.2459, 0.8669], ["O", 0.9285, 0.246, 0.7286], ["O", 0.0531, 0.4018, 0.7684], ["O", 0.6487, 0.0274, 0.5854], ["O", 0.1683, 0.0587, 0.9581], ["O", 0.3283, 0.8151, 0.5398], ["O", 0.6501, 0.7405, 0.6353], ["Si", 0.551, 0.2055, 0.796], ["O", 0.9524, 0.7459, 0.7155], ["O", 0.9084, 0.7711, 0.9118], ["O", 0.3646, 0.8731, 0.4478], ["Ga", 0.7627, 0.4342, 0.893], ["O", 0.4336, 0.4782, 0.832], ["O", 0.8656, 0.3457, 0.9813], ["O", 0.8138, 0.2892, 0.9037], ["O", 0.5781, 0.8414, 0.8485], ["O", 0.7115, 0.1317, 0.4488], ["O", 0.3018, 0.2164, 0.7088], ["O", 0.1823, 0.2437, 0.4637], ["O", 0.0904, 0.0238, 0.6065], ["O", 0.9982, 0.4844, 0.6155], ["O", 0.4894, 0.5062, 0.9152], ["Si", 0.3522, 0.4572, 0.9139], ["O", 0.981, 0.3682, 0.5213], ["O", 0.6645, 0.6441, 0.5288], ["Si", 0.1164, 0.8905, 0.6229], ["Si", 0.868, 0.387, 0.4953], ["Si", 0.3691, 0.8943, 0.6573], ["Ga", 0.5077, 0.691, 0.6499], ["Si", 0.4775, 0.0047, 0.9416], ["O", 0.5233, 0.156, 0.6937], ["O", 0.3858, 0.9245, 0.8217], ["Si", 0.0728, 0.1028, 0.9264], ["O", 0.564, 0.1982, 0.5215], ["O", 0.8186, 0.52, 0.4937], ["O", 0.8033, 0.7514, 0.4803], ["O", 0.4316, 0.4024, 0.7065], ["O", 0.8844, 0.9094, 0.4381], ["Si", 0.8164, 0.6739, 0.8941], ["O", 0.3068, 0.1339, 0.8482], ["Si", 0.9918, 0.1239, 0.6148], ["O", 0.1215, 0.1711, 0.5298], ["O", 0.876, 0.0921, 0.5875], ["O", 0.0412, 0.5574, 0.4641], ["O", 0.9069, 0.5025, 0.7227], ["Ga", 0.4009, 0.1618, 0.5327], ["O", 0.4713, 0.1407, 0.9571], ["O", 0.5658, 0.4309, 0.527], ["O", 0.6455, 0.1673, 0.7623], ["O", 0.6837, 0.6766, 0.9134], ["O", 0.9548, 0.1231, 0.6609], ["Ga", 0.6523, 0.0791, 0.4938], ["O", 0.8206, 0.8685, 0.6675], ["O", 0.3754, 0.1811, 0.6343], ["Ga", 0.3046, 0.2917, 0.6062], ["O", 0.809, 0.8623, 0.5913], ["Ga", 0.3821, 0.9189, 0.5031], ["O", 0.5626, 0.567, 0.4623], ["Si", 0.8929, 0.1256, 0.7037], ["Si", 0.4674, 0.8061, 0.818], ["Si", 0.5593, 0.4415, 0.691], ["O", 0.9968, 0.9967, 0.9056], ["Ga", 0.5969, 0.6456, 0.7513], ["O", 0.5296, 0.9816, 0.4801], ["Ga", 0.8358, 0.7579, 0.7963], ["O", 0.3277, 0.3278, 0.8929], ["Si", 0.0762, 0.3784, 0.6353], ["O", 0.1171, 0.6636, 0.5297], ["O", 0.249, 0.6575, 0.4653], ["Si", 0.1673, 0.1181, 0.4881], ["O", 0.8759, 0.5476, 0.8939], ["O", 0.8845, 0.3556, 0.4468], ["O", 0.6623, 0.497, 0.8575], ["O", 0.0572, 0.3755, 0.6835]]}, "definitions": "The barrier for holes is the channel's valence edge less the insulator's, and that for electrons is the insulator's conduction edge less the channel's. By our own rule, the glass's valence edge passes over one filled level for every 20 anions, which in oxides usually puts it 0.2 to 0.7 eV under the highest, and with nitrogen can put it further. Its conduction edge passes over up to as many empty levels that are spread over fewer than ten atoms.", "run_times": ["r²SCAN and HSE06 on the channel's crystal in our DFT code (8 atoms): 46 s on 16 vCPUs (Intel Xeon).", "melt, quench and vibrations of the glass with PET-MAD, 6 runs (116 atoms): 928 to 2,333 s each on 4 vCPUs (AMD EPYC, Intel Xeon).", "r²SCAN relaxation of the glass in our DFT code, 6 runs (116 atoms): 116 to 770 s each on 16 vCPUs (AMD EPYC, Intel Xeon).", "levels of the glass in our DFT code, once with HSE06 and twice with dielectric-dependent PBE0, 6 runs (116 atoms): 387 to 1,150 s each on 16 vCPUs (AMD EPYC, Intel Xeon).", "melt and quench of the insulator on the channel with PET-MAD, 10 runs (245 atoms): 546 to 1,340 s each on 16 vCPUs (AMD EPYC, Intel Xeon).", "r²SCAN relaxation of the stack in our DFT code, 10 runs (245 atoms): 225 to 753 s each on 16 vCPUs (AMD EPYC, Intel Xeon)."]}